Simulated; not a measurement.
{"property": "binding of a point defect to a dislocation", "host": "BAs", "host_structure": "zinc-blende", "dislocation": "30° Shockley partial", "burgers_vector": "1/6⟨112⟩, 1.95 Å long", "line": "⟨110⟩", "glide_plane": "{111}", "core": "As core", "form": "glide set, with its core atoms paired along the line", "defect": "Ti in place of B", "series": ["Substitutes for B, and its vacancy, at the 30° Shockley partial (As core) in BAs, by defect", "Ti in place of B at the dislocations of BAs, by dislocation"], "definition": "The defect's energy in the perfect crystal less that at its best place found at the core, each over the same cell without it, so that a positive value means attraction. The defect is defined by the atoms added and removed, and may take any shape. The main value has the Fermi level at the middle of each method's own gap, and on each side the charge that HSE06 makes stable there, among those found. The cores' own bands keep their filling.", "cell": "A periodic cell of 576 atoms, 13.5 Å long along the line, has two straight dislocations of opposite sign, joined by a ribbon of intrinsic stacking fault. Each lies 16 Å from the nearest other, and the cell was strained to cancel its mean stress, except along the line. The two cores are chemically unlike, and can carry opposite charges, which shifts each one's electrostatic potential. One dislocation takes the defect.", "method": "Plane-wave PAW DFT in our DFT code, at 0 K, with no vibrations or spin–orbit coupling. Every run has a cutoff of 330 eV (the middle of its fade, and below the program's default for many elements), with our DFT code's larger frozen core for As, and Gaussian smearing of 0.01 eV. r²SCAN relaxed the structures, at its own lattice. The values in HSE06 and a dielectric-dependent r²SCAN hybrid (10.7% exact exchange, which is 1/ε∞ in r²SCAN) are single points on those. Each supercell's energy follows our DFT code's search for lower electronic states, magnetic ones included. The reference is a perfect supercell of 576 atoms with the same length along the line. Forces are under 0.02 eV/Å, at the k-point (¼, ¼, ¼). Charged cells have Kumagai and Oba's correction, with r²SCAN's static permittivity (a mean of 9.4), and the two cells are aligned by the potential at the atoms farthest from the cores. A charge counts only where our own test finds its carriers bound to the defect, and not spread through the cell or along a core. A carrier that only a hybrid's own relaxation would trap is missed.", "search": "At the core the learned potential PET-MAD made 68 relaxations, from unlike sites and from random leaps. At each charge of the main search another learned potential relaxed 48 starts. DFT relaxed 17 structures: the lowest of those and some sites picked for their strain or bonding, and at other charges its own lowest and some with a bond opened. The perfect crystal was searched likewise, with 14 in DFT.", "known_errors": "This kind of calculation missed its small check against measurements. In Si, r²SCAN binds neutral O 44% and neutral B 90% more strongly than measured, and neutral Au 53% more weakly, though measurements average over sites. A weaker check of sites, mostly against images of nitride alloys, passed with 9 of 10: in eight cases in GaN, AlN and diamond (four from one experiment) r²SCAN puts the solute on the observed side of the core, as its size alone would, and in GaN it picks the dislocation that gathers more Al, but not the one that gathers more Mg. Binding energies in other hosts, and the charge levels, are unchecked. In 15 repeats, a cell with 1.8 times the atoms changed r²SCAN's binding by 0.025 eV (3%) on average, and by up to 0.08 eV (20%) for a charged dopant in GaAs. In 5, a longer line changed it by 0.016 eV (1%) on average. In 29 random cases, two searches from different seeds, one twice as wide and neither with exchanges of atoms, gave main values within 0.05 eV in 25. For a vacancy and an interstitial in SiC they differed by 0.6 and 0.7 eV (19 and 66%). In 6 cases the energy at some charge differed by over 0.1 eV, so the other charges and the levels are less sure. On 67 bindings in 14 semiconductors, r²SCAN in VASP differed by 0.024 eV (2%) on average, and at most by 0.18 eV (43%), for Cu in InP. That leaves out five in which VASP ended in another spin state, and those in which it gave no value. In 58 tests of r²SCAN, PBEsol and RPBE on small cells, these settings gave forces within 0.5% of those at 600 eV with the default cores.", "doubts": ["Some of these results are doubtful; see the notes after them."], "charge": {"at_the_core": 0, "in_the_perfect_crystal": 0}, "binding_energy_eV": {"r²SCAN": 1.99, "HSE06": 1.98, "dielectric-dependent r²SCAN hybrid": 1.97}, "by_charge": {"+2": {"r²SCAN at the core": "not calculated", "r²SCAN in the perfect crystal": "3 B + 6 As at 2.22–2.64 Å, 1.0 μB, and metastable, as freeing carriers to a band gains 0.31 eV"}, "+1": {"r²SCAN at the core": "5 As + 3 B at 2.39–2.96 Å, 0.0 μB", "r²SCAN in the perfect crystal": "4 As + 3 B at 2.33–2.79 Å, 0.0 μB", "binding_eV": {"r²SCAN": 1.68, "HSE06": 1.67}}, "0": {"r²SCAN at the core": "5 As + 3 B at 2.40–2.87 Å, 1.0 μB", "r²SCAN in the perfect crystal": "4 As at 2.37 Å, 1.0 μB", "binding_eV": {"r²SCAN": 1.99, "HSE06": 1.98}}, "−1": {"r²SCAN at the core": "5 As at 2.33–2.70 Å, 0.0 μB", "r²SCAN in the perfect crystal": "3 B + 6 As at 2.21–2.60 Å, 2.0 μB", "binding_eV": {"r²SCAN": 2.44, "HSE06": 2.38}}, "−2": {"r²SCAN at the core": "5 As at 2.35–2.67 Å, 1.0 μB", "r²SCAN in the perfect crystal": "3 B + 6 As at 2.17–2.60 Å, 1.0 μB, and metastable, as freeing carriers to a band gains 0.17 eV"}, "−3": {"r²SCAN at the core": "5 As at 2.35–2.66 Å, 2.0 μB, but not stable while the clean core is neutral, so the core itself may hold these carriers", "r²SCAN in the perfect crystal": "not calculated"}}, "charge_levels": {"about": "Transitions between the charges that count, in eV above the perfect crystal's valence edge, so with no shallow, hydrogen-like ones. HSE06 has only the charges that r²SCAN makes stable, or nearly so, in or near its gap, at the core or in the crystal. The core's are given only within the window in which the clean core stays neutral, as judged by the clean array's bands and by opening a bond to trap two carriers.", "r²SCAN": {"crystal's_gap": 1.4, "in_the_perfect_crystal": {"+1/0": 0.48, "0/−1": 0.94}, "window": [0.11, 0.7], "at_the_core": {"+1/0": 0.17, "0/−1": 0.49}, "binding_eV_with_the_Fermi_level_at_the_window's_ends": [1.68, 2.2]}, "HSE06": {"crystal's_gap": 1.84, "in_the_perfect_crystal": {"+1/0": 0.53, "0/−1": 1.4}, "window": [0.12, 1.16], "at_the_core": {"+1/0": 0.22, "0/−2": 0.93}, "binding_eV_with_the_Fermi_level_at_the_window's_ends": [1.67, 2.43]}}, "by_place": {"about": "r²SCAN's binding at each unlike place that it relaxed, with the charge 0 there and in the perfect crystal. It leaves out 2 where the defect didn't hold that charge or the other dislocation changed, which may be lower.", "columns": ["x from the core's middle (Å)", "y", "the clean site's volume (% over the crystal's)", "nearest atoms", "binding (eV)"], "rows": [[0.0, 2.9, 6.0, "5 As + 3 B at 2.40–2.87 Å", 1.99], [0.0, 2.9, 6.9, "5 As + 3 B at 2.40–2.88 Å", 1.95], [2.5, 0.5, -1.2, "5 As + 2 B at 2.34–2.80 Å", 1.23], [3.4, 0.7, 6.2, "3 B + 6 As at 2.21–2.69 Å", 1.04], [0.9, -6.7, -3.1, "5 As + 3 B at 2.33–2.89 Å", 0.17], [-6.9, -8.3, 0.0, "4 As at 2.37 Å", 0.02, "between the dislocations"]]}, "structures_in_r²SCAN": {"about": "Of the main states. Atoms are given in Å from the guest, with z along the line, and at the core y normal to {111}. The crystal's nearest neighbours are 2.07 Å apart. A Löwdin charge depends on its basis, and suits only a comparison of the two places.", "clean_core": {"period_ang": 6.77, "in_6.77_ang_of_line": {"rings_of_3_4_5_or_7_atoms": {"5": 3}, "atoms_without_their_four_usual_neighbours": {"As bonded to 1 As and 3 B": 2}}, "shortest_and_longest_bonds_ang": {"B–As": [2.01, 2.19], "As–As": [2.6, 2.6]}, "least_and_greatest_bond_angle_deg": [93, 125]}, "at_the_core": {"ang_from_the_core's_middle": 2.9, "side": "away from the extra half-plane (stretched)", "clean_site's_Voronoi_volume_percent_over_the_crystal's": 6.0, "clean_site's_neighbours": {"As": 4}, "nearest_atoms": "5 As + 3 B at 2.40–2.87 Å", "ang_off_its_site": 0.9, "host_atoms_that_moved_over_0.3_bonds": 0, "Lowdin_charge_e": 0.7, "moment_added_to_the_cell_muB": 1.0, "guest's_Hirshfeld_moment_muB": 0.77, "atoms": ["Ti 0.00 0.00 0.00", "As -1.82 -0.88 -1.30", "As 0.52 2.17 -0.91", "As 1.86 -0.95 1.23", "B -2.57 -0.08 0.53", "As 1.43 -0.74 -2.15", "B 0.58 -0.17 2.66", "As -1.52 -0.83 2.26", "B -0.50 2.71 0.81", "As 0.52 1.96 2.57", "As -2.50 2.02 0.64"]}, "in_the_perfect_crystal": {"nearest_atoms": "4 As at 2.37 Å", "ang_off_its_site": 0.02, "host_atoms_that_moved_over_0.3_bonds": 0, "Lowdin_charge_e": 0.75, "moment_added_to_the_cell_muB": 1.0, "guest's_Hirshfeld_moment_muB": 0.77, "relaxation_volume_from_the_cell's_pressure_ang3": 20.9, "atoms": ["Ti 0.00 0.00 0.00", "As 0.02 2.37 -0.02", "As -2.23 -0.81 0.02", "As 1.13 -0.82 1.92", "As 1.14 -0.79 -1.92", "B -2.98 -0.01 -1.72", "B -0.98 2.81 1.72", "B 0.01 -0.02 3.45", "B 0.02 -0.01 -3.45", "B 3.01 -0.01 1.72", "B 1.02 -2.84 -1.72", "B -3.00 -0.02 1.74", "B -0.98 2.84 -1.74", "B 2.02 2.82 -0.01", "B -1.99 -2.85 0.01", "B 3.03 -0.01 -1.74", "B 1.02 -2.85 1.74"]}}, "notes_on_the_results": {"doubts": ["In r²SCAN the clean cell would itself take up charge at that Fermi level, so the neutral line isn't the true reference there.", "Our DFT code warned of changed_orbitals in r²SCAN."]}, "run_times": ["r²SCAN relaxation of the host alone in the dipole's cell, with a search for lower electronic states, in our DFT code (576 atoms): 33 s on one H100.", "a search of a defect's sites and shapes, with the learned potential PET-MAD, 2 runs (576 atoms): 444 to 511 s each on 16 vCPUs (AMD EPYC 9755).", "r²SCAN relaxation of the defect in the dipole's cell, with a search for lower electronic states, in our DFT code, 17 runs (576 atoms): 35 to 56 s each on one H100.", "relaxations with a learned potential, and not DFT, 10 runs (576 atoms): 3 to 28 s each on one shared H100.", "r²SCAN relaxation of the host after the guest has left, in the dipole's cell, with a search for lower electronic states, in our DFT code, 8 runs (576 atoms): 21 to 25 s each on one H100.", "HSE06 single point of the defect in the dipole's cell, with a search for lower electronic states, in our DFT code, 5 runs (576 atoms): 44 to 147 s each on one H100.", "HSE06 single point of the host alone in the dipole's cell, with a search for lower electronic states, in our DFT code (576 atoms): 39 s on one H100.", "r²SCAN relaxation of carriers that the clean core traps, in the dipole's cell, with a search for lower electronic states, in our DFT code, 2 runs (576 atoms): 25 to 28 s each on one H100.", "HSE06 single point of carriers that the clean core traps, in the dipole's cell, with a search for lower electronic states, in our DFT code (576 atoms): 38 s on one H100.", "dielectric-dependent r²SCAN hybrid single point of the defect in the dipole's cell, with a search for lower electronic states, in our DFT code (576 atoms): 71 s on one H100.", "dielectric-dependent r²SCAN hybrid single point of the host alone in the dipole's cell, with a search for lower electronic states, in our DFT code (576 atoms): 48 s on one H100.", "r²SCAN relaxation of the host alone in the perfect supercell, with a search for lower electronic states, in our DFT code (576 atoms): 20 s on one H100.", "r²SCAN relaxation of the defect in the perfect supercell, with a search for lower electronic states, in our DFT code, 14 runs (576 atoms): 32 to 71 s each on one H100.", "HSE06 single point of the defect in the perfect supercell, with a search for lower electronic states, in our DFT code, 5 runs (576 atoms): 44 to 160 s each on one H100.", "HSE06 single point of the host alone in the perfect supercell, with a search for lower electronic states, in our DFT code (576 atoms): 38 s on one H100.", "dielectric-dependent r²SCAN hybrid single point of the defect in the perfect supercell, with a search for lower electronic states, in our DFT code (576 atoms): 146 s on one H100.", "dielectric-dependent r²SCAN hybrid single point of the host alone in the perfect supercell, with a search for lower electronic states, in our DFT code (576 atoms): 47 s on one H100."]}